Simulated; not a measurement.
{"formula": "KSrInAs2", "space_group": "C2/m", "property": "refractive index and optical absorption", "method": {"name": "r²SCAN+rVV10 by independent particles, moved to HSE06's gap, without excitons, local fields, phonons or spin–orbit coupling", "program": "dft", "known_error": "In our tests on 54 crystals with direct gaps over 1.2 eV, it missed the refractive index measured below the gap by 3% on average, while Abbe numbers were about a quarter too high, and absorption near the edge was often only half the measured."}, "caution": "Some of these results are doubtful; see the notes after them.", "values": {"refractive_index_at_long_wavelengths": 2.93, "electronic_permittivity": 8.59, "refractive_index_at_589_nm": 3.2, "refractive_index_at_589_nm_by_polarisation": {"along b": 3.09, "at 11° from a": 3.23, "at 18° from c": 3.29}, "birefringence_at_long_wavelengths": 0.296, "birefringence_at_589_nm": 0.197, "abbe_number": null, "onset_of_direct_absorption_at_1_per_μm_eV": 0.87, "onset_above_band_gap_eV": 0.1, "onset_of_direct_absorption_at_10_per_μm_eV": 2.26, "direct_absorption_at_589_nm_per_μm": 8.3, "efficiency_of_an_ideal_solar_cell_0.5_μm_thick_by_direct_absorption_percent": 23.3}, "structure": {"cell": {"a": 16.532, "b": 4.446, "c": 9.748, "beta": 118.47}, "sites": [["K", "4i", 0.1044, 0, 0.4371], ["Sr", "4i", 0.2341, 0, 0.1603], ["In", "4i", 0.4446, 0, 0.1076], ["As", "4i", 0.1181, 0, 0.8011], ["As", "4i", 0.3754, 0, 0.7901]], "relaxed_in": "r²SCAN+rVV10", "starting_structure": "a calculated one from the Alexandria database"}, "ground_state": {"method": "r²SCAN+rVV10", "program": "dft", "energy_above_hull_meV_per_atom": 47, "magnetic_order": "none"}, "notes_on_the_results": {"notes": ["Every transition is moved up by 0.32 eV, which makes the least direct gap 0.80 eV, as in HSE06. The band gap in HSE06 is 0.78 eV, and without phonons nothing is absorbed between the two.", "The transition across r²SCAN+rVV10's least direct gap, at Γ, is allowed: its Kane energy 2|p|²/m is 1.45 eV, as a mean over polarisations.", "Some polarisation reaches 1 per μm at 0.81 eV, and at 1.62 eV all of them do, a spread of 0.81 eV. The first polarisation lies along b and the last nearly perpendicular to the ab plane, 90° apart.", "Up to 8 eV, the mean ε₂, smoothed by 0.1 eV, has a peak of 11 at 3.9 eV.", "Light of 589 nm lies above the direct gap, so the index there is the real part of a complex one, which we haven't tested and which can change fast with the wavelength. The mean index rises by 0.4136 from 656 to 486 nm, for an Abbe number of 5.3, which doesn't count, since the crystal absorbs at or near those wavelengths.", "Sunlight (AM1.5G) offers 56.0 mA/cm² above the band gap of 0.78 eV, of which a film 500 nm thick on a mirror, with no reflection at its front, absorbs 51.4. With only the radiative loss of a perfect absorber with that gap, a film's efficiency would be 23.3%.", "The onsets share the error of HSE06's gap. In our tests on 27 semiconductors to which it gave under 1 eV, HSE06 missed the measured gap by 0.2 eV on average.", "The remaining notes are on the crystal's structure and ground state.", "In r²SCAN+rVV10, a gap as narrow as this crystal's is often half the real one, or less."]}, "run_times": {"this_property": ["HSE06 single point with band energies (10 atoms, 54 k-points, bands at 3 k-points): 14 s on 16 vCPUs (AMD EPYC).", "r²SCAN+rVV10 single point with independent-particle optics (10 atoms, 108 k-points, 127 bands, k·p interpolation between the k-points): 45 s on 4 vCPUs (AMD EPYC).", "r²SCAN+rVV10 single point with independent-particle optics (10 atoms, 108 k-points, 1 k-point for the optics, 24 empty bands): 25 s on 4 vCPUs (AMD EPYC).", "Together these used 8.4 vCPU-minutes."]}}